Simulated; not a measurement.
{"formula": "CuAuSn6", "space_group": "C2/m", "property": "electric field gradients and quadrupole couplings", "method": {"name": "r²SCAN", "program": "dft", "known_error": "These runs use's own PAW data, which differ from the ground state's."}, "notes": ["The gradients are for atoms at rest. Vzz is the tensor's principal value of largest size. A coupling is the size of eQVzz/h, for the isotope's tabulated quadrupole moment Q (Stone, IAEA, INDC(NDS)-0833, 2021). A site's number counts its element's sites in the structure's order.", "Spin–orbit coupling is left out, which can move the gradients at and beside Au and Sn. In our tests it moved some heavy elements' by next to nothing, and Bi's in Bi₂Se₃ by over half.", "The remaining notes are on the crystal's structure and ground state.", "r²SCAN puts grey tin, the reference for Sn, about 0.1 eV per atom too far below white tin, the metal (against the real difference in Mehl et al., arXiv:2010.07168). So a metal's formation energy can be about 0.1 eV too high for each Sn atom, as our fit to measured intermetallics also finds, with a wide scatter. That changes its energy above the hull only where elemental Sn is a competing phase."], "caution": "Some of these results are doubtful; see the notes after them.", "structure": {"cell": {"a": 13.503, "b": 9.465, "c": 9.475, "beta": 135.51}, "sites": [["Cu", "4e", 0.25, 0.25, 0], ["Au", "4f", 0.25, 0.25, 0.5], ["Sn", "4i", 0.151, 0, 0.5019], ["Sn", "4i", 0.1611, 0, 0.8267], ["Sn", "8j", 0.0108, 0.3422, 0.8552], ["Sn", "8j", 0.1577, 0.3437, 0.6655]], "relaxed_in": "r²SCAN", "starting_structure": "a calculated one from the Alexandria database"}, "values": {"sites": {"Cu": {"Vzz_1e21_V_per_m2": 0.62, "asymmetry": 0.12, "isotope": "63Cu", "quadrupole_coupling_size_MHz": 3.29, "highest_NQR_line_MHz": 1.65}, "Au": {"Vzz_1e21_V_per_m2": 8.15, "asymmetry": 0.33, "Vzz_axis": "at 72° to its shortest bond (to Sn)", "isotope": "197Au", "quadrupole_coupling_size_MHz": 108, "highest_NQR_line_MHz": 54.9}, "Sn1": {"Vzz_1e21_V_per_m2": -4.63, "asymmetry": 0.67}, "Sn2": {"Vzz_1e21_V_per_m2": -4.28, "asymmetry": 0.7}, "Sn3": {"Vzz_1e21_V_per_m2": -6.5, "asymmetry": 0.26}, "Sn4": {"Vzz_1e21_V_per_m2": -5.36, "asymmetry": 0.46}}}, "ground_state": {"method": "r²SCAN", "program": "dft", "energy_above_hull_meV_per_atom": 104, "magnetic_order": "none"}, "notes_on_the_results": {"notes": ["By Löwdin's projections in the DFT code, Au's d orbitals hold 9.54 electrons, and dxy + dx²−y² − (dxz + dyz)/2 − dz² is −0.04, with z along the axis of Vzz. These counts move charge from anions to cations, so they compare only between sites with like neighbours, and to about 0.03 electron. A positive imbalance makes Vzz more positive, but uneven p orbitals, which aren't counted, often outweigh it.", "The gradient at Au is less sure than the known error says. Those of linear gold(I) were 11 to 38% too small, and those of square-planar gold(III) up to 1.9 mm/s off, most of all where the measured one is near zero.", "At Cu, Sn1, Sn2, Sn3 and Sn4, a coarser mesh of k-points may change the gradient by up to a quarter, or by 0.04 × 10²¹ V/m² where it is small."]}, "run_times": {"this_property": ["r²SCAN single point with electric field gradients (16 atoms, 500 k-points): 48 s on 16 vCPUs (Intel Xeon).", "r²SCAN single point with electric field gradients on a coarser k-mesh as a check (16 atoms, 6×6×6 k-mesh): 2.1 min on 4 vCPUs (Intel Xeon).", "r²SCAN single point (16 atoms, 6×6×6 k-mesh): 61 s on 16 vCPUs (Intel Xeon).", "Together these used 38 vCPU-minutes."]}}